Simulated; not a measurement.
{"formula": "Nd2Zn5Sn", "space_group": "Cmcm", "property": "electron–phonon coupling and superconductivity", "method": {"name": "Harmonic phonons and their coupling to the electrons by linear response in r²SCAN, without spin–orbit coupling, and then the isotropic Eliashberg equations, with an assumed μ* of 0.13, the conventional value (arXiv:cond-mat/9604124), which we take at the phonons' root mean square energy", "program": "our DFT code", "known_error": "In our tests on 39 superconductors it gave 0.3 to 5.5 times the measured transition temperature, and typically 1.3 times, on 20 its λ was typically 1.5 times the value inferred from experiment, and a few metals that hardly superconduct, or don't, got transitions of up to 12 K, but no crystal in those tests has 4f moments."}, "notes": ["The mesh of phonons stands for a supercell 13 Å wide. The electrons' smearing of 0.4 eV, with which the phonons were calculated, can hide a weak charge-density wave. For the sums over the Fermi surface, the phonons and their coupling were interpolated onto a much denser mesh.", "With an eighth of the points on the mesh for the Fermi surface, λ comes out within 1%, and the transition within 0.1 K. The full mesh's density of states is within 3% of the converged one. The phonons' own mesh wasn't refined. At q = (0, 0, 0.5), q = (0, 1, 0), q = (0.5, 0.5, 0) and q = (0.5, 0.5, 0.5) in the reciprocal axes of the cell that is given, where a distortion would double the primitive cell, the phonons are merely interpolated, so an instability there could be missed.", "The 4f moments of Nd, which would break the pairs and could remove any transition, are left out.", "Our own script gets the gap at 0 K, which is Δ and not 2Δ, from the isotropic transition by Mitrović's fit, the coherence length from that gap, and the penetration depth from λ and the plasma energy, as means over directions for a crystal without defects.", "The remaining notes are on the crystal's structure and ground state.", "Nd is calculated as trivalent, with its 4f electrons held in the core, so their moment and levels are left out. Its PAW file is pslibrary's, regenerated with an added f projector that was set by agreement with VASP.", "The ground state's values with spin–orbit coupling are our DFT code's without it, plus the changes that VASP finds in r²SCAN, since our DFT code can't add it with our PAW files that hold 4f electrons in the core."], "caution": "Some of these results are doubtful; see the notes after them.", "values": {"electron_phonon_coupling_lambda": 0.42, "lambda_by_the_element_that_moves": {"Nd": 0.13, "Zn": 0.24, "Sn": 0.05}, "three_lowest_branches_share_of_lambda_percent": 17, "most_strongly_coupled_share_of_the_zone_that_gives_half_of_lambda_percent": 45, "superconducting_temperature_without_4f_moments_K": 0.29, "superconducting_temperature_at_other_mu_star_without_4f_moments_K": {"0.10": 0.64, "0.16": 0.11}, "superconducting_temperature_anisotropic_without_4f_moments_K": 0.31, "superconducting_temperature_by_mcmillans_formula_without_4f_moments_K": 0.34, "superconducting_temperature_by_allen_and_dynes_formula_without_4f_moments_K": 0.34, "superconducting_gap_without_4f_moments_meV": 0.044, "london_penetration_depth_without_4f_moments_nm": 78, "coherence_length_without_4f_moments_nm": 1400, "sommerfeld_coefficient_with_phonon_enhancement_mJ_per_K2_per_mol_of_formula_units": 11, "states_of_both_spins_at_fermi_level_per_eV_per_atom": 0.4, "plasma_energy_eV": 3.0, "root_mean_square_fermi_speed_1e6_m_per_s": 0.42, "coupling_weighted_logarithmic_mean_phonon_energy_meV": 11, "coupling_weighted_root_mean_square_phonon_energy_meV": 13, "lambda_times_mean_square_phonon_energy_meV2": 74, "phonon_energy_below_which_half_of_lambda_lies_meV": 11, "highest_phonon_energy_meV": 27}, "structure": {"cell": {"a": 4.43, "b": 16.484, "c": 9.015}, "sites": [["Nd", "4a", 0, 0, 0], ["Nd", "4c", 0, 0.2053, 0.25], ["Zn", "4c", 0, 0.3943, 0.25], ["Zn", "8f", 0, 0.1855, 0.6092], ["Zn", "8f", 0, 0.3433, 0.5154], ["Sn", "4c", 0, 0.5549, 0.25]], "relaxed_in": "r²SCAN", "starting_structure": "a measured one from the Crystallography Open Database"}, "ground_state": {"method": "r²SCAN", "program": "our DFT code", "energy_above_hull_meV_per_atom": 0, "magnetic_order_without_4f_moments": "none"}, "notes_on_the_results": {"notes": ["The anisotropic transition temperature is from equations that let the gap vary over the Fermi surface, and follow the density of states away from the Fermi level. At a quarter of that temperature, the middle 90% of the states at the Fermi level have gaps of 0.032 to 0.053 meV, a spread of 45% of their mean. With a transition under 1 K, that spread is unsure, and isn't among the values."]}, "run_times": {"this_property": ["Our DFT code, r²SCAN single point (16 atoms, 45 k-points): 8 s on 4 vCPUs (Intel Xeon).", "Our DFT code, r²SCAN single point (16 atoms, 270 k-points): 27 s on 16 vCPUs (Intel Xeon).", "Our DFT code, r²SCAN relaxation (16 atoms, 108 k-points, 2 steps): 21 s on 16 vCPUs (Intel Xeon).", "Our DFT code, r²SCAN DFPT electron–phonon coupling with its ground state, Boltzmann resistivity and Eliashberg equations (16 atoms, 162 k-points, 6-point q-mesh, 1,296-point fine k- and q-mesh): 1.8 h on 60 vCPUs (Intel Xeon).", "Together these used 106 vCPU-hours."]}}